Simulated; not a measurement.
{"molecule": "SbFBr2", "what": "The cross section and rate for the ionisation of dibromofluoroantimony by electrons, with its polarisability, in the gas", "formula": "Br2FSb", "about": "Each species is calculated as one molecule in vacuum, in its lowest form found. Molecules are chosen to fill series, and some have never been made.", "series": ["The ions of MFBr2, in the gas", "The ions of SbBr2X, in the gas", "The ions of SbFX2, in the gas", "The ions of SbF₃₋ₙBrₙ, in the gas", "The ions of SbFBrₙ, in the gas"], "method": {"structure": "The lowest form found of the neutral, a singlet, from starts that the learned potential OrbMol-v2 proposed. It was relaxed in ωB97X-D3(BJ), in PySCF.", "cross_section": "The binary-encounter-Bethe (BEB) model of Kim and Rudd (Phys. Rev. A 50, 3954), a formula with no fitted constant, on the binding and kinetic energies of Hartree–Fock orbitals from PySCF 2.15.1. Those are in def2-TZVP. The level with the largest share (92%) of the orbital that ωB97X-D3(BJ)'s ion lacks is moved to ωB97M-V's vertical ionisation energy, as is any that lies above that, and the others keep Hartree–Fock's energies, which are often too deep. The rates depend strongly on those levels, so they're rougher than the peak. It's the total over all the ions that a collision gives, but leaves out excitation followed by autoionisation. Orbitals of like energies are listed together. Atoms beyond Ne have that basis uncontracted, and SBKJC core potentials, after Huo and Kim (Chem. Phys. Lett. 319, 576). Ionisation from those cores is left out.", "on_G₀W₀'s_levels": "The same sum, on ωB97X-D3(BJ)'s orbitals in that basis, with their binding energies from PySCF's G₀W₀ (density-fitted, by analytic continuation), and with no level moved. Each estimates a band of the photoelectron spectrum, without spin–orbit coupling, though beyond about 20 eV a real band often breaks up into satellites. Levels that DFT puts deeper than 40 eV only keep DFT's energies, and are marked so. A level's make-up is Löwdin's, in the free atoms' orbitals.", "dipole_and_polarisability": "ωB97M-V without its VV10 term, in PySCF, with all electrons in x2c-TZVPPall and diffuse functions. The polarisability is the electronic part alone, from the dipole in small static fields."}, "checks_against_measurements": ["On 13 measured peak cross sections of main-group molecules (etchants, CO2 and halides of Si, Ga, Ge and Sn), BEB on Hartree–Fock's levels is off by a mean of 1.54 Å² (20.6%), and it misses the limits that were set beforehand (20% in values, 50% in their differences, and 85% of those with the right sign). Its mean signed error is -9.8%, and its largest is 3.71 Å². Its differences between related molecules are 38% off, and 10 of the 11 that are clearly not zero have the right sign. On those 13, BEB on G₀W₀'s levels is off by 22.7%, and misses the limits too. On 7 more (alcohols, oxides of nitrogen and C2H2), which are too few to judge, the two are off by 12.5% and 20.6%, or 16.1% and 19.5% with a rough value for SiMe4.", "The rates, and the cross sections away from the peak, aren't checked.", "On 240 measured photoelectron bands up to 20 eV, of 50 small closed-shell molecules with no metal (matched in order), G₀W₀ is off by a mean of 0.24 eV (1.6%) and at most 1.0 eV, which passes the limit of 3% that was set beforehand. On 58 measured first bands of closed shells, many with heavy atoms, G₀W₀ is off by a mean of 0.15 eV (1.3%) and at most 0.5 eV, which passes the limit of 3% that was set beforehand. Radicals' aren't checked.", "On 16 measured polarisabilities (of hydrides, halides, three metallocenes and OsO4), ωB97M-V is off by a mean of 0.31 Å³ (3.6%), which passes the limit of 6% that was set beforehand, as do its trends. It had no case like this one, so this counts as unchecked."], "vertical_ionisation_energy_eV": {"ωB97M-V": 10.38, "PBE0-D3(BJ)": 10.23, "r²SCAN-D4": 10.14, "B2GP-PLYP-D3(BJ)": 10.32, "CCSD(T)": 10.37}, "Hartree–Fock_orbitals_[binding_eV,kinetic_eV,electrons]": [[10.7, 19.2, 2, "moved to the ionisation energy"], [11.5, 19.0, 2], [11.8, 18.6, 2], [12.2, 18.9, 2], [12.9, 17.1, 2], [13.6, 20.3, 2], [16.6, 46.2, 2], [17.6, 77.8, 4], [20.8, 38.8, 2], [28.2, 13.3, 2], [28.9, 12.3, 2], [42.3, 103.1, 2], [715.0, 1013.4, 2]], "BEB_cross_section_Å²": {"12 eV": 0.348, "15 eV": 2.14, "20 eV": 5.09, "30 eV": 8.89, "50 eV": 11.7, "70 eV": 12.1, "100 eV": 11.5, "200 eV": 8.88, "500 eV": 5.12, "1000 eV": 3.08}, "its_peak": {"eV": 67, "Å²": 12.1}, "BEB_rate_coefficient_for_Maxwellian_electrons_m³_per_s": {"kT = 2 eV": {"value": 2.9e-16, "with_the_methods'_highest_and_lowest_ionisation_energies": [2.9e-16, 3.1e-16]}, "kT = 3 eV": {"value": 2.6e-15, "with_the_methods'_highest_and_lowest_ionisation_energies": [2.6e-15, 2.7e-15]}, "kT = 5 eV": {"value": 1.8e-14, "with_the_methods'_highest_and_lowest_ionisation_energies": [1.8e-14, 1.8e-14]}, "kT = 10 eV": {"value": 9e-14, "with_the_methods'_highest_and_lowest_ionisation_energies": [9e-14, 9.1e-14]}}, "on_G₀W₀'s_levels": {"G₀W₀_levels_[binding_eV,kinetic_eV,electrons,make-up]": [[10.5, 21.6, 2, "60% Br 4p"], [10.9, 19.2, 2, "99% Br 4p"], [11.1, 19.6, 2, "98% Br 4p"], [11.5, 21.0, 2, "90% Br 4p"], [12.1, 21.3, 2, "72% Br 4p"], [12.9, 29.9, 2, "66% Br 4p"], [15.1, 69.5, 4, "81% F 2p"], [15.2, 57.4, 2, "60% F 2p"], [18.8, 28.3, 2, "47% Sb 5s, 23% F 2p"], [24.3, 13.6, 2, "91% Br 4s"], [24.9, 12.7, 2, "81% Br 4s"], [36.0, 103.0, 2, "90% F 2s"], [673.4, 1012.9, 2, "100% F 1s", "DFT's"]], "BEB_cross_section_Å²": {"12 eV": 0.55, "15 eV": 2.59, "20 eV": 5.87, "30 eV": 10.0, "50 eV": 13.0, "70 eV": 13.4, "100 eV": 12.7, "200 eV": 9.77, "500 eV": 5.61, "1000 eV": 3.37}, "its_peak": {"eV": 66, "Å²": 13.4}, "BEB_rate_coefficient_for_Maxwellian_electrons_m³_per_s": {"kT = 2 eV": 3.7e-16, "kT = 3 eV": 3.2e-15, "kT = 5 eV": 2.1e-14, "kT = 10 eV": 1e-13}, "agreement": "Its first level, at 10.50 eV, is within 1% of ωB97M-V's vertical ionisation energy without its spin–orbit shift. Its peak is 11% above that on Hartree–Fock's levels, and its rate at kT = 3 eV is 21% above theirs."}, "in_ωB97M-V": {"dipole_moment_D": 2.65, "mean_polarisability_Å³": 12.5}, "atoms_in_ωB97X-D3(BJ)_Å": "Sb 0.000 0.000 0.000; F -0.963 1.304 0.994; Br 0.217 1.349 -2.048; Br 2.201 0.516 0.974", "run_times": ["ωB97X-D3(BJ) relaxations of a neutral species, with its vibrations, and its single points in four functionals and with spin–orbit coupling, and its ions at that structure, its Hartree–Fock orbitals and its dipole in small fields, in PySCF (4 atoms): 365 s on 4 vCPUs (AMD EPYC).", "ωB97X-D3(BJ) single points of a neutral and its cation, with the neutral's Hartree–Fock orbitals and G0W0 levels, in PySCF (4 atoms): 81 s on 4 vCPUs (AMD EPYC)."]}